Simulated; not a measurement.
{"formula": "Ca2Ru2O7", "space_group": "Ima2", "property": "surface energy and band edges", "of": {"face": "(1 0 1)", "terminations": ["half a plane of O, with O at 0.45 Å and 2 O at 0.94 Å beneath it as cut", "half a plane of O, with O at 0.40 Å and 2 O at 0.92 Å beneath it as cut"]}, "method": {"name": "r²SCAN on a slab, with HSE06 for the band edges that are marked so", "program": "dft", "known_error": "Magnets with a gap are untested, and on ten faces of other crystals ionisation energies were on average 0.8 eV too low in r²SCAN and 0.4 eV off in HSE06, and up to 1.7 and 1.1 too low."}, "notes": ["The slab was started in the crystal's magnetic order, and no other was tried at the face.", "The band edges given are the crystal's own.", "The surface stress is rough: in our test on one face of a metal, it went from 0.8 to 1.9 N/m with the mesh and the thickness.", "The moments are sizes, for each element's outermost atoms, however deep those lie. Each is within a sphere whose radius is about 0.4 of its atom's shortest bond, so a change in that bond at the face changes the value by that alone.", "The cut leaves half of one plane on each side, and a face that ends in a whole plane can have very different values.", "The cut breaks 10.9 Ca–O (2.36 to 2.79 Å) and 6.6 Ru–O (1.89 to 1.98 Å) bonds per nm², for the two new faces together.", "The slab's two sides differ, so its energy and stress are their means, and any pair of numbers is in the order of the terminations.", "The slab's atoms weren't shaken in DFT, so any distortion that orders the orbitals at the face may have been missed. In our tests with a U on six faces whose ions have a choice of orbitals, shaking lowered two surface energies, by 12 and 23%.", "The slab is bare and stoichiometric. A learned potential (PET-OMat) chose its cut and starting positions, from which r²SCAN relaxed it, with its middle held. A reconstruction may have been missed.", "The remaining notes are on the crystal's structure and ground state.", "r²SCAN can choose the wrong magnetic order, or give one to a crystal that really has none."], "caution": "Some of these results are doubtful; see the notes after them.", "values": {"mean_surface_energy_J_per_m2": 1.11, "ionisation_energy_eV": [5.57, 5.61], "electron_affinity_eV": [5.07, 5.11], "ionisation_energy_hse06_eV": [6.19, 6.57], "electron_affinity_hse06_eV": [4.49, 4.87], "work_function_eV": [5.22, 5.26], "mean_tensile_surface_stress_averaged_over_directions_N_per_m": 1.0, "outer_atoms_move_out_from_slab_middle_A": [{"O": -0.13}, {"O": -0.15}], "moment_within_spheres_of_topmost_atoms_μB": [{"Ru": {"least": 0.53, "greatest": 1.33}}, {"Ru": {"least": 0.86, "greatest": 1.33}}], "their_moment_within_spheres_in_the_crystal_μB": [{"Ru": 1.43}, {"Ru": 1.43}]}, "structure": {"cell": {"a": 10.087, "b": 7.385, "c": 7.158}, "sites": [["Ca", "4a", 0, 0, 0], ["Ca", "4b", 0.25, 0.2316, 0.2523], ["Ru", "4a", 0, 0, 0.5037], ["Ru", "4b", 0.25, 0.7497, 0.7536], ["O", "4b", 0.25, 0.6631, 0.5013], ["O", "8c", 0.0949, 0.229, 0.5], ["O", "8c", 0.1173, 0.57, 0.2031], ["O", "8c", 0.1186, 0.5609, 0.7931]], "relaxed_in": "r²SCAN", "starting_structure": "a guess, made by putting other elements into another crystal's structure, and relaxing or resizing it with learned potentials", "slab": {"atoms": 132, "thickness_A": 17.5, "surface_cell": {"a": 7.38, "b": 12.37, "gamma": 90.0}}}, "ground_state": {"method": "r²SCAN", "program": "dft", "energy_above_hull_meV_per_atom": 0, "magnetic_order": "antiferromagnetic"}, "notes_on_the_results": {"notes": ["The slab has no gap. That may be because its faces have states of their own or charge passes between them, but also because its d or f electrons have filled other orbitals than in the crystal, so all its values are doubtful.", "HSE06 was run on a mesh that is coarse for a slab with no gap, so its band edges are less sure.", "Another cut of this face, which the learned potential puts about as low or lower, wasn't calculated to the end or failed a check.", "The remaining notes are on the crystal's structure and ground state.", "The crystal's relaxation began in space group Imma with 22 atoms in the primitive cell, and didn't keep that symmetry.", "Without a U, the gap in r²SCAN of a compound with moments on an open d shell can be several times too narrow.", "The ground state leaves out spin–orbit coupling, which is strong on Ru, and can change or remove the moments, and with them the order and any gap."]}, "run_times": {"this_property": ["The learned potential PET-OMat, first guess at the structure, which DFT may not use (44 atoms): 9 s on 4 vCPUs (Intel Xeon).", "The learned potential PET-OMat, screening and relaxations of candidate slabs, 5 runs: from 2.6 min (at most 96 atoms, 1 face) to 10 min (at most 200 atoms, 5 faces) on 16 vCPUs (AMD EPYC), summing to 30 min.", "r²SCAN single point, 21 runs (spin-polarised): from 34 s (44 atoms, 60 k-points) to 21 min (132 atoms, 9 k-points, cell with vacuum) on 16 vCPUs (AMD EPYC), summing to 1.8 h.", "r²SCAN single point, 7 runs (132 atoms, spin-polarised, cell with vacuum): from 7.1 min to 19 min (both of those: 40 k-points) on 32 vCPUs (AMD EPYC), summing to 98 min.", "r²SCAN relaxation in a fixed cell, 7 runs (spin-polarised, cell with vacuum): from 2.9 min (88 atoms, 12 k-points, 7 steps) to 16 min (132 atoms, 15 k-points, 7 steps) on 16 vCPUs (AMD EPYC), summing to 50 min.", "r²SCAN relaxation in a fixed cell (132 atoms, 18 k-points, spin-polarised, cell with vacuum, 15 steps): 16 min on 32 vCPUs (AMD EPYC).", "HSE06 single point with band energies (44 atoms, 18 k-points, bands at 6 k-points, spin-polarised): 1.7 min on 32 vCPUs (AMD EPYC).", "r²SCAN single point with band energies, 3 runs (spin-polarised): from 12 s (44 atoms, 18 k-points, bands at 1 k-point) to 8.2 min (132 atoms, 12 k-points, bands at 17 k-points, cell with vacuum) on 16 vCPUs (AMD EPYC), summing to 8.9 min.", "r²SCAN single point with band energies (132 atoms, 40 k-points, bands at 17 k-points, spin-polarised, cell with vacuum): 16 min on 32 vCPUs (AMD EPYC).", "HSE06 single point, 2 runs (88 atoms, 6 k-points, spin-polarised, cell with vacuum): 9.1 to 9.8 min each on 32 vCPUs (AMD EPYC).", "HSE06 single point (88 atoms, 6 k-points, spin-polarised, cell with vacuum): 13 min on 16 vCPUs (AMD EPYC).", "Together these used 137 vCPU-hours.", "These runs were for 8 cuts of its faces together."]}}